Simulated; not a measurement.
{"formula": "Bi3AsTe3S3", "space_group": "R3m", "property": "shifts of the vibrations at Γ with pressure", "method": {"name": "harmonic modes at Γ, from force constants by displacements in r²SCAN+rVV10, in cells with 1% less and more volume, with the shape and atoms relaxed", "program": "The DFT code, with our own scripts for the modes and their slopes", "known_error": "In our tests on 14 insulators without moments, half of 62 measured slopes, all under 10 cm⁻¹ per GPa, were met within 0.4, and nine in ten within 1.1."}, "notes": ["A Grüneisen parameter is −d ln ν/d ln V, and a slope is that times the frequency over the bulk modulus, both at zero pressure and 0 K.", "Under 50 cm⁻¹ neither a Grüneisen parameter nor a slope counts as a value, since a small error in the forces can change them much.", "In our tests, two codes' Grüneisen parameters differed by up to 0.15 for lines above 170 cm⁻¹, and mostly by up to 0.4 for those from 90 to 150, and none under 90 was compared. For a line near 90 cm⁻¹ that pressure softens fast, they were −5.9 and −4.4.", "Polar modes are taken at their transverse frequencies.", "Wavevectors q are in the reciprocal axes of the conventional cell.", "The vibrations are calculated without spin–orbit coupling, which can shift them with such heavy atoms.", "The remaining notes are on the crystal's structure and ground state.", "Without spin–orbit coupling, the gap in r²SCAN+rVV10 of a compound of Pb, Bi or Po can be far wider than the real one, as it is in PbTe and Bi₂Te₃.", "With spin–orbit coupling a gap in r²SCAN+rVV10 is usually too narrow, so it needn't be nearer the real one than the gap without."], "caution": "Some of these results are doubtful; see the notes after them.", "structure": {"cell": {"a": 4.109, "c": 58.888}, "sites": [["Bi", "3a", 0, 0, 0], ["Bi", "3a", 0, 0, 0.1049], ["Bi", "3a", 0, 0, 0.4996], ["As", "3a", 0, 0, 0.6104], ["Te", "3a", 0, 0, 0.1977], ["Te", "3a", 0, 0, 0.4072], ["Te", "3a", 0, 0, 0.9176], ["S", "3a", 0, 0, 0.3034], ["S", "3a", 0, 0, 0.6905], ["S", "3a", 0, 0, 0.8029]], "relaxed_in": "r²SCAN+rVV10", "starting_structure": "a calculated one, made by putting other elements into a structure from the Materials Project or the Crystallography Open Database and relaxing it with the learned potential PET-OMat"}, "values": {"highest_mode_slope_cm-1_per_GPa": 4.0, "highest_mode_gruneisen_parameter": 0.49, "least_gruneisen_parameter_of_modes_from_50_cm-1": -0.17, "modes": [{"frequency_cm-1": 8, "symmetry": "E", "allowed_in": "Raman and infrared", "gruneisen_parameter": null, "slope_cm-1_per_GPa": null, "kinetic_energy_and_motion": "Bi 37%, As 34%, Te 27%"}, {"frequency_cm-1": 28, "symmetry": "A1", "allowed_in": "Raman and infrared", "gruneisen_parameter": null, "slope_cm-1_per_GPa": null, "kinetic_energy_and_motion": "Bi 52%, Te 29%"}, {"frequency_cm-1": 33, "symmetry": "E", "allowed_in": "Raman and infrared", "gruneisen_parameter": null, "slope_cm-1_per_GPa": null, "kinetic_energy_and_motion": "Bi 45%, As 31%, S 20%"}, {"frequency_cm-1": 36, "symmetry": "E", "allowed_in": "Raman and infrared", "gruneisen_parameter": null, "slope_cm-1_per_GPa": null, "kinetic_energy_and_motion": "Bi 70%, Te 29%"}, {"frequency_cm-1": 57, "symmetry": "E", "allowed_in": "Raman and infrared", "gruneisen_parameter": 8.0, "slope_cm-1_per_GPa": 15.1, "kinetic_energy_and_motion": "Te 37%, S 33%, Bi 26%; stretches Bi–S"}, {"frequency_cm-1": 61, "symmetry": "A1", "allowed_in": "Raman and infrared", "gruneisen_parameter": 0.6, "slope_cm-1_per_GPa": 1.3, "kinetic_energy_and_motion": "Bi 52%, Te 47%"}, {"frequency_cm-1": 76, "symmetry": "A1", "allowed_in": "Raman and infrared", "gruneisen_parameter": 1.2, "slope_cm-1_per_GPa": 3.1, "kinetic_energy_and_motion": "Te 42%, Bi 38%"}, {"frequency_cm-1": 98, "symmetry": "E", "allowed_in": "Raman and infrared", "gruneisen_parameter": 1.7, "slope_cm-1_per_GPa": 5.4, "kinetic_energy_and_motion": "Te 55%, Bi 35%"}, {"frequency_cm-1": 115, "symmetry": "E", "allowed_in": "Raman and infrared", "gruneisen_parameter": 0.6, "slope_cm-1_per_GPa": 2.2, "kinetic_energy_and_motion": "Te 70%, Bi 29%"}, {"frequency_cm-1": 150, "symmetry": "E", "allowed_in": "Raman and infrared", "gruneisen_parameter": 0.7, "slope_cm-1_per_GPa": 3.5, "kinetic_energy_and_motion": "S 41%, Te 33%, As 23%; stretches As–Te and Bi–S"}, {"frequency_cm-1": 159, "symmetry": "A1", "allowed_in": "Raman and infrared", "gruneisen_parameter": 0.2, "slope_cm-1_per_GPa": 1.3, "kinetic_energy_and_motion": "Te 64%, Bi 34%"}, {"frequency_cm-1": 169, "symmetry": "E", "allowed_in": "Raman and infrared", "gruneisen_parameter": 0.8, "slope_cm-1_per_GPa": 4.2, "kinetic_energy_and_motion": "S 88%; stretches Bi–S"}, {"frequency_cm-1": 170, "symmetry": "A1", "allowed_in": "Raman and infrared", "gruneisen_parameter": 0.38, "slope_cm-1_per_GPa": 2.1, "kinetic_energy_and_motion": "Te 54%, Bi 46%"}, {"frequency_cm-1": 198, "symmetry": "A1", "allowed_in": "Raman and infrared", "gruneisen_parameter": 0.43, "slope_cm-1_per_GPa": 2.8, "kinetic_energy_and_motion": "As 54%, Te 31%; stretches As–Te"}, {"frequency_cm-1": 210, "symmetry": "A1", "allowed_in": "Raman and infrared", "gruneisen_parameter": -0.17, "slope_cm-1_per_GPa": -1.2, "kinetic_energy_and_motion": "S 86%; stretches Bi–S"}, {"frequency_cm-1": 212, "symmetry": "E", "allowed_in": "Raman and infrared", "gruneisen_parameter": 0.7, "slope_cm-1_per_GPa": 4.9, "kinetic_energy_and_motion": "S 98%; stretches Bi–S"}, {"frequency_cm-1": 243, "symmetry": "A1", "allowed_in": "Raman and infrared", "gruneisen_parameter": 0.53, "slope_cm-1_per_GPa": 4.2, "kinetic_energy_and_motion": "S 87%; stretches Bi–S"}, {"frequency_cm-1": 247, "symmetry": "A1", "allowed_in": "Raman and infrared", "gruneisen_parameter": 0.49, "slope_cm-1_per_GPa": 4.0, "kinetic_energy_and_motion": "S 87%; stretches Bi–S"}], "bulk_modulus_GPa": 30, "percent_change_of_axes_for_1_percent_of_volume": {"a": 0.14, "c": 0.71}}, "ground_state": {"method": "r²SCAN+rVV10", "program": "dft", "energy_above_hull_meV_per_atom": 39, "magnetic_order": "none"}, "notes_on_the_results": {"notes": ["The lowest frequency is too near zero to tell whether the crystal would distort, since for such a vibration a real one under 20 cm⁻¹ can't be told from an imaginary one.", "Its harmonic spectrum, by frozen waves, has a mode of 65i cm⁻¹ at q = (0, 1/2, 1), so the crystal may distort at 0 K, and all of this is for the undistorted structure."]}, "run_times": {"this_property": ["r²SCAN+rVV10 relaxation in a fixed cell, 5 runs (10 atoms, 169 k-points): from 9 s (1 step) to 19 s (6 steps) on 16 vCPUs (AMD EPYC), summing to 73 s.", "r²SCAN+rVV10 finite-difference Γ-point phonons with their ground state, 4 runs (10 atoms): from 3.0 min (169 k-points) to 8.6 min (529 k-points) on 16 vCPUs (Intel Xeon), summing to 27 min.", "Together these used 7.4 vCPU-hours."]}}